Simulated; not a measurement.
{"formula": "La3Tl", "space_group": "Pm-3m", "property": "electric field gradients and quadrupole couplings", "method": {"name": "r²SCAN", "program": "dft", "known_error": "In our tests on 74 crystals, none a known magnet or with a U, 83 quadrupole couplings lay typically 10% from the measured ones, but small ones can be far off, and in four salts with nearly degenerate d orbitals Fe's Mössbauer splittings were mostly 1.6 to 3 times too large."}, "notes": ["The gradients are for atoms at rest. Vzz is the tensor's principal value of largest size. A coupling is the size of eQVzz/h, for the isotope's tabulated quadrupole moment Q (Stone, IAEA, INDC(NDS)-0833, 2021).", "Spin–orbit coupling is left out, which can move the gradients at and beside Tl. In our tests it moved some heavy elements' by next to nothing, and Bi's in Bi₂Se₃ by over half.", "The gradients are those of the magnetic state, whose order, uneven filling of the orbitals or slight distortion can give a site a gradient or an asymmetry that the structure's symmetry forbids. Where it makes a site's atoms differ, the largest is given. An NQR line leaves out the hyperfine field of that order, which would split it."], "caution": "The crystal's structure or ground state is in some doubt; see the notes after the results.", "values": {"sites": {"La": {"Vzz_1e21_V_per_m2": 13.9, "asymmetry": 0.0, "Vzz_axis": "along ⟨100⟩", "isotope": "139La", "quadrupole_coupling_size_MHz": 69.5, "highest_NQR_line_MHz": 14.9}, "Tl": {"Vzz_1e21_V_per_m2": 0.0}}}, "structure": {"cell": {"a": 5.077}, "sites": [["La", "3c", 0, 0.5, 0.5], ["Tl", "1a", 0, 0, 0]], "relaxed_in": "r²SCAN", "starting_structure": "a measured one from the Crystallography Open Database"}, "ground_state": {"method": "r²SCAN", "program": "dft", "energy_above_hull_meV_per_atom": 3, "magnetic_order": "ferromagnetic", "kind_of_order_is_decided_in_this_method": false}, "notes_on_the_results": {"notes": ["Among the atoms of La, Vzz lies along 3 different directions.", "The remaining notes are on the crystal's structure and ground state.", "The magnetic order is undecided, since the lowest states are too close to rank with confidence. DFT often gives a metal weak moments that the real one lacks, so this one's may not be real."]}, "run_times": {"this_property": ["r²SCAN single point with electric field gradients (4 atoms, 8,788 k-points, spin-polarised): 30 s on 16 vCPUs (AMD EPYC).", "r²SCAN single point with electric field gradients (4 atoms, 3,456 k-points, spin-polarised): 49 s on 4 vCPUs (AMD EPYC).", "Together these used 11 vCPU-minutes."]}}